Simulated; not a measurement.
{"formula": "NaLi2ZnF6", "space_group": "C2/c", "property": "band gap", "method": {"name": "HSE06, without phonons or spin–orbit coupling", "program": "dft", "known_error": "We have no test on such magnets, and in our tests on 44 magnetic insulators of 3d metals HSE06 missed the measured gap by 0.7 eV on average."}, "notes": ["The least direct gap is taken within one spin.", "Coordinates of k are in the reciprocal axes of the conventional cell.", "The remaining notes are on the crystal's structure and ground state.", "r²SCAN can choose the wrong magnetic order, or give one to a crystal that really has none."], "caution": "The crystal's structure or ground state is in some doubt; see the notes after the results.", "structure": {"cell": {"a": 9.321, "b": 9.331, "c": 5.355, "beta": 99.02}, "sites": [["Na", "4e", 0, 0.0841, 0.25], ["Li", "8f", 0.1817, 0.4131, 0.3102], ["Zn", "4e", 0, 0.7252, 0.25], ["F", "8f", 0.1039, 0.2704, 0.0733], ["F", "8f", 0.1199, 0.113, 0.6427], ["F", "8f", 0.1324, 0.4165, 0.6372]], "relaxed_in": "r²SCAN", "starting_structure": "a calculated one from the Alexandria database"}, "values": {"band_gap_eV": 1.28, "gap_type": "indirect", "valence_top_at": "zone-boundary point k = (0, 1, 0)", "conduction_bottom_at": "Γ", "least_direct_gap_eV": 1.34, "least_direct_gap_at": "zone-boundary point k = (0, 1, 0)", "sizes_of_the_largest_moments_within_atomic_spheres_μB": {"Zn": 0.32, "F": 0.21}}, "ground_state": {"method": "r²SCAN", "program": "dft", "energy_above_hull_meV_per_atom": 44, "band_gap_eV": 0.07, "magnetic_order": "ferromagnetic", "kind_of_order_is_decided_in_this_method": false}, "notes_on_the_results": {"notes": ["Both edges belong to the minority spin.", "The remaining notes are on the crystal's structure and ground state.", "The magnetic order is undecided, since the lowest states are too close to rank with confidence.", "The gap depends on the order: in r²SCAN and on the same k-points, another state, with opposed spins and no net moment, has a gap of 0.25 eV."]}, "run_times": {"this_property": ["HSE06 single point with band energies, 2 runs (20 atoms, 36 k-points, spin-polarised): 56 s (bands at 6 k-points) and 61 s (bands at 5 k-points) on 16 vCPUs (Intel Xeon)."]}}